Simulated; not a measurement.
{"formula": "RuPd4Pt5", "space_group": "P4/mmm", "property": "Mössbauer parameters", "of": {"nucleus": "99Ru"}, "method": {"name": "r²SCAN", "program": "dft", "known_error": "In our tests its isomer shifts missed 11 measured ones by 0.06 mm/s on average, of a range of 1.9."}, "notes": ["The parameters are for atoms at rest. Velocities are for the γ ray of 89.4 keV. The coupling is eQVzz, for the excited level's tabulated quadrupole moment Q of +231 mb (Stone, IAEA, INDC(NDS)-0833, 2021).", "The hyperfine field rests on the calculated magnetic order, leaves out its orbital and dipolar parts, which can be as large, and isn't given as a value. In our tests on two oxides, with parallel spins, it was 0.9 and 2.9 times the measured one.", "The isomer shift is against Ru metal, from the density at the nucleus by a straight line that is fitted to the measured shifts of 11 sites. Four of those are complex ions, which we calculated in salts of our own choice. We haven't compared this nucleus's calculated couplings with measured ones.", "Spin–orbit coupling is left out, which can move the gradients at and beside Pt. In our tests it moved some heavy elements' by next to nothing, and Bi's in Bi₂Se₃ by over half.", "The gradients are those of the magnetic state, whose order, uneven filling of the orbitals or slight distortion can give a site a gradient or an asymmetry that the structure's symmetry forbids."], "caution": "The crystal's structure or ground state is in some doubt; see the notes after the results.", "structure": {"cell": {"a": 2.754, "c": 19.682}, "sites": [["Ru", "1a", 0, 0, 0], ["Pd", "2g", 0, 0, 0.1972], ["Pd", "2g", 0, 0, 0.3996], ["Pt", "1d", 0.5, 0.5, 0.5], ["Pt", "2h", 0.5, 0.5, 0.0945], ["Pt", "2h", 0.5, 0.5, 0.299]], "relaxed_in": "r²SCAN", "starting_structure": "a calculated one from the Alexandria database"}, "values": {"sites": {"Ru": {"isomer_shift_mm_per_s": -0.24, "quadrupole_coupling_mm_per_s": -0.08, "Vzz_1e21_V_per_m2": -1.04, "asymmetry": 0, "Vzz_axis": "along c", "contact_hyperfine_field_T": null}}}, "ground_state": {"method": "r²SCAN", "program": "dft", "energy_above_hull_meV_per_atom": 10, "magnetic_order": "antiferromagnetic", "kind_of_order_is_decided_in_this_method": false}, "notes_on_the_results": {"notes": ["At Ru the calculation gives a contact hyperfine field of zero.", "By Löwdin's projections, Ru's d orbitals hold 7.18 electrons, and dxy + dx²−y² − (dxz + dyz)/2 − dz² is +0.02, with z along the axis of Vzz. These counts move charge from anions to cations, so they compare only between sites with like neighbours, and to about 0.03 electron. A positive imbalance makes Vzz more positive, but uneven p orbitals, which aren't counted, often outweigh it.", "The remaining notes are on the crystal's structure and ground state.", "The magnetic order is undecided, since the lowest states are too close to rank with confidence. DFT often gives a metal weak moments that the real one lacks, so this one's may not be real.", "The moments vanish in a run with spin–orbit coupling, so the magnetic order that is given may exist only without it."]}, "run_times": {"this_property": ["r²SCAN single point with electric field gradients, 2 runs (20 atoms, spin-polarised): 78 s (648 k-points) and 87 s (324 k-points) on 16 vCPUs (AMD EPYC).", "r²SCAN single point (20 atoms, 338 k-points, spin-polarised): 1.7 min on 16 vCPUs (AMD EPYC).", "Together these used 71 vCPU-minutes."]}}